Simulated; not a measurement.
{"material": "amorphous SiO₂/largely crystalline HfO₂ with an oxide layer of 50% Li and 50% Ti", "family": "dipole layers between amorphous silica and largely crystalline hafnia", "design": {"dopant": "Li", "codopant": "Ti", "share": 50}, "added_cations_1e14_per_cm2": {"Li": 3.63, "Ti": 3.63}, "method": "Learned potentials made this structure. NEP89 quenched the two films, and PET-MAD relaxed them, and then, with every mass set to 25 u, melted the middle of the stack at 5000 K, held it at 3200 K for 4.5 ps, cooled it to 1400 K in 9 ps and then to 100 K, and relaxed it. r²SCAN at 500 eV (PAW, Γ point, dipole correction) then relaxed it for up to 12 steps, towards 0.12 eV/Å. Atoms tagged 0 stayed where the potentials put them, and those tagged 2 moved as one body. The undoped stacks' and crystalline oxides' values were calculated beforehand in the DFT code, with the same PAW files. A threshold shift is the vacuum step of a blank, which is the same stack with a layer of HfO₂, less this stack's.", "check_against_measurements": "This method missed its check: for six elements, differences between mean shifts were 0.32 V off, where 0.25 was allowed and predicting no change gives 0.44. That supports a large change's direction, and not its size. The other quantities are unchecked. No measured shift was compared for Li. Measured with Ti alone, in other stacks: about +0.25 V for 1 nm of its oxide (Maeng et al., Applied Physics Letters 96, 082905, 2010).", "limits": "There is no silicon channel, gate metal or fixed charge, and the layer was put at the interface by hand. The potentials have no explicit long-range electrostatics. PET-MAD's energies favour large dipoles more than r²SCAN's do, so it probably exaggerates differences between layers. The slab's free faces can set its gap. The melt's height is fixed by an assumed volume for each oxide, which the added thickness mostly repeats.", "note": "This is one small glass. Its step scatters from glass to glass by 0.6 to 1.2 V, depending on the layer, so only the mean of many is a prediction. A state's shares are as the DFT code divides it among the atoms, and another division would give other shares.", "zero_of_the_shifts": "The blank only adds HfO₂ to HfO₂, which should shift nothing, yet its vacuum step lies 0.26 ± 0.05 V from that of the stack with no layer, for an unknown cause. So the zero of these shifts is unsure by about that much, and those from the blank were mostly more negative than the measured ones.", "threshold_shift_of_all_cells_V": {"mean": -0.652, "standard_error": 0.075, "cells": 128, "mean_from_the_stack_with_no_layer": -0.387}, "r2SCAN": {"vacuum_step_hafnia_less_silica_eV": -0.798, "slab_gap_eV": 3.159, "highest_filled_state_shares": {"O": 0.93, "Si": 0.05, "Hf": 0.0, "Li": 0.02, "Ti": 0.0}, "lowest_empty_state_shares": {"O": 0.22, "Si": 0.0, "Hf": 0.07, "Li": 0.0, "Ti": 0.71}, "threshold_shift_V": -0.086, "largest_force_left_eV_per_angstrom": 0.1, "dopants": {"Li": {"effective_coordination_number": 2.78, "oxygen_bond_angstrom": 1.917, "share_of_its_oxygens_on_Si": 0.45, "share_of_its_oxygens_on_Hf": 0.45}, "Ti": {"effective_coordination_number": 4.41, "oxygen_bond_angstrom": 1.862, "share_of_its_oxygens_on_Si": 0.18, "share_of_its_oxygens_on_Hf": 0.71}}, "Si_O_Si_bridges": 44, "oxygens_on_one_Si": 7, "O_O_bonds": 0}, "structure_from_the_learned_potentials": {"cell_angstrom": [10.5, 10.5, 28.0], "elements": "O Si O O O O Si O O O Si O O Si O O Si Si Si O O Si O O O Si Si O Si O O O Si O O Si Si O O Si O Si O Si O O O O Si Si O O Si O O Si O O Si O O O O O O O Si O O O Si O O O Hf O O O O O Hf O O Hf O O Hf O O O Hf O O O Hf O O O Hf O Hf O O O O O O O O O O O Hf O O Hf Hf Hf O O Hf O O Hf Hf Hf Hf Hf Hf Hf O O O Hf Hf Hf O O O O O O Hf O O Li O O O O Ti O O Ti O Li Ti O Li Ti Li O", "tags": "010010001011001101110100101100110100100110001000000100100001011101101111112212221112112212212112212111222112122222112122222121222111111121111212111111111111111111", "positions_angstrom": [[7.891, 5.193, 6.348], [9.24, 2.068, 10.542], [6.822, 0.282, 8.078], [1.609, 0.13, 8.029], [2.812, 9.581, 11.371], [0.536, 1.276, 5.907], [8.693, 3.921, 7.012], [8.406, 7.182, 8.05], [3.97, 1.188, 12.181], [0.491, 7.145, 7.942], [8.804, 4.93, 10.019], [7.816, 1.778, 9.866], [2.058, 3.404, 5.398], [9.74, 7.282, 8.988], [10.009, 5.986, 9.949], [6.659, 8.491, 9.976], [4.563, 2.6, 8.287], [2.362, 8.044, 11.516], [3.694, 4.018, 10.712], [7.405, 5.728, 10.19], [5.439, 8.671, 7.782], [9.709, 8.202, 11.854], [3.94, 5.146, 5.26], [1.858, 6.798, 5.669], [2.865, 4.998, 9.774], [4.308, 0.776, 5.958], [6.344, 6.954, 10.5], [0.787, 8.154, 12.028], [6.03, 9.64, 8.932], [7.02, 7.79, 5.875], [6.34, 6.868, 12.144], [2.654, 2.962, 14.525], [7.302, 1.797, 8.344], [9.498, 8.416, 10.191], [4.41, 7.724, 5.514], [0.564, 7.515, 6.346], [8.283, 8.85, 14.57], [9.622, 7.086, 5.718], [4.414, 2.258, 5.21], [3.528, 0.393, 10.825], [8.98, 9.208, 13.046], [1.221, 1.483, 8.831], [6.127, 2.892, 8.385], [3.434, 6.524, 5.996], [5.537, 2.357, 14.45], [3.928, 3.719, 7.332], [5.436, 10.142, 5.601], [4.317, 1.161, 7.55], [8.194, 6.815, 6.469], [3.628, 3.622, 5.744], [8.135, 2.38, 7.06], [3.195, 7.145, 12.474], [0.884, 2.815, 6.328], [3.536, 6.479, 7.606], [10.244, 1.764, 9.322], [1.424, 10.497, 6.407], [8.848, 4.271, 8.573], [2.868, 0.084, 5.67], [5.616, 8.594, 6.165], [9.188, 3.677, 11.022], [0.703, 9.109, 6.088], [7.748, 4.825, 13.405], [2.282, 1.278, 10.08], [4.849, 10.424, 9.858], [10.112, 3.799, 6.239], [4.176, 2.788, 9.84], [3.426, 6.46, 9.229], [1.507, 2.741, 7.844], [4.946, 6.472, 9.848], [9.004, 6.786, 12.312], [7.613, 6.391, 13.095], [2.47, 7.548, 9.907], [7.502, 7.394, 14.398], [8.533, 5.844, 17.279], [10.175, 0.671, 21.261], [8.427, 10.055, 20.974], [10.228, 0.981, 19.087], [6.675, 9.733, 22.786], [8.426, 7.331, 20.782], [8.423, 2.081, 20.775], [0.947, 2.65, 15.41], [7.577, 3.232, 16.501], [9.992, 3.465, 18.398], [4.924, 8.585, 22.363], [1.549, 9.079, 16.982], [8.442, 0.635, 17.214], [1.424, 8.587, 22.367], [1.423, 4.808, 20.977], [5.012, 1.022, 17.163], [4.924, 10.056, 20.971], [8.424, 3.332, 22.361], [6.656, 0.863, 19.088], [8.425, 4.806, 20.974], [3.132, 3.502, 19.126], [8.507, 7.31, 18.699], [3.176, 2.04, 22.73], [3.179, 7.291, 22.739], [4.788, 3.761, 17.27], [6.674, 5.92, 21.265], [1.425, 6.177, 17.215], [10.302, 10.173, 16.958], [3.125, 0.954, 18.981], [4.922, 4.808, 20.975], [6.671, 7.292, 22.734], [6.673, 2.04, 22.728], [3.174, 6.263, 19.176], [0.122, 2.789, 13.508], [4.92, 7.332, 20.779], [3.21, 8.749, 18.79], [4.922, 2.082, 20.774], [10.171, 2.039, 22.733], [1.424, 10.057, 20.974], [3.174, 0.671, 21.259], [1.421, 7.334, 20.784], [6.93, 8.623, 18.31], [8.374, 2.142, 18.593], [8.426, 8.584, 22.365], [3.185, 4.932, 17.685], [3.173, 9.733, 22.787], [1.421, 2.084, 20.777], [4.923, 3.332, 22.36], [10.176, 9.731, 22.79], [10.172, 7.289, 22.743], [1.408, 7.68, 18.588], [10.174, 5.922, 21.268], [1.41, 2.313, 18.702], [1.422, 3.334, 22.363], [6.676, 0.669, 21.259], [3.173, 5.922, 21.267], [6.568, 10.248, 17.136], [10.252, 6.206, 19.162], [1.641, 3.694, 17.123], [4.884, 8.986, 16.913], [6.566, 4.86, 17.416], [4.938, 7.682, 18.609], [4.925, 2.328, 18.702], [6.673, 4.48, 22.788], [6.642, 6.203, 19.115], [10.011, 8.675, 18.446], [6.19, 5.091, 15.378], [4.831, 6.289, 17.188], [10.174, 4.48, 22.79], [3.246, 10.255, 17.157], [3.172, 4.48, 22.79], [8.03, 2.116, 13.851], [9.498, 4.208, 12.998], [10.366, 0.816, 15.119], [3.422, 0.389, 15.129], [9.382, 8.813, 15.733], [1.404, 1.178, 17.004], [9.584, 1.355, 13.51], [7.115, 9.892, 15.066], [6.746, 3.418, 18.905], [10.326, 4.988, 17.293], [10.202, 4.289, 15.668], [6.648, 0.878, 13.995], [6.946, 3.542, 14.787], [4.085, 4.164, 12.174], [4.092, 5.775, 12.971], [3.854, 1.712, 14.006], [5.677, 6.987, 15.524], [9.585, 1.036, 11.686]]}, "structure_after_r2SCAN": {"cell_angstrom": [10.5, 10.5, 28.0], "elements": "O Si O O O O Si O O O Si O O Si O O Si Si Si O O Si O O O Si Si O Si O O O Si O O Si Si O O Si O Si O Si O O O O Si Si O O Si O O Si O O Si O O O O O O O Si O O O Si O O O Hf O O O O O Hf O O Hf O O Hf O O O Hf O O O Hf O O O Hf O Hf O O O O O O O O O O O Hf O O Hf Hf Hf O O Hf O O Hf Hf Hf Hf Hf Hf Hf O O O Hf Hf Hf O O O O O O Hf O O Li O O O O Ti O O Ti O Li Ti O Li Ti Li O", "tags": "010010001011001101110100101100110100100110001000000100100001011101101111112212221112112212212112212111222112122222112122222121222111111121111212111111111111111111", "positions_angstrom": [[7.891, 5.193, 6.348], [9.254, 2.091, 10.458], [6.822, 0.282, 8.078], [1.609, 0.13, 8.029], [2.963, 9.636, 11.516], [0.536, 1.276, 5.907], [8.693, 3.921, 7.012], [8.406, 7.182, 8.05], [4.124, 1.37, 11.966], [0.491, 7.145, 7.942], [8.812, 4.93, 10.02], [7.8, 1.766, 9.868], [2.058, 3.404, 5.398], [9.74, 7.282, 8.988], [10.007, 5.999, 9.954], [6.717, 8.536, 9.971], [4.563, 2.6, 8.287], [2.497, 8.088, 11.525], [3.858, 4.129, 10.668], [7.43, 5.756, 10.197], [5.439, 8.671, 7.782], [9.849, 8.365, 11.771], [3.94, 5.146, 5.26], [1.858, 6.798, 5.669], [2.93, 5.108, 9.833], [4.308, 0.776, 5.958], [6.398, 6.997, 10.485], [0.915, 8.18, 11.964], [6.03, 9.64, 8.932], [7.02, 7.79, 5.875], [6.367, 6.957, 12.133], [2.89, 3.396, 14.139], [7.302, 1.797, 8.344], [9.62, 8.505, 10.106], [4.41, 7.724, 5.514], [0.564, 7.515, 6.346], [8.433, 9.163, 14.417], [9.622, 7.086, 5.718], [4.414, 2.258, 5.21], [3.557, 0.421, 10.782], [9.232, 9.397, 12.962], [1.221, 1.483, 8.831], [6.127, 2.892, 8.385], [3.434, 6.524, 5.996], [5.737, 2.583, 14.138], [3.928, 3.719, 7.332], [5.436, 10.142, 5.601], [4.317, 1.161, 7.55], [8.194, 6.815, 6.469], [3.628, 3.622, 5.744], [8.135, 2.38, 7.06], [3.326, 7.122, 12.424], [0.884, 2.815, 6.328], [3.536, 6.479, 7.606], [10.207, 1.751, 9.206], [1.424, 10.497, 6.407], [8.848, 4.271, 8.573], [2.868, 0.084, 5.67], [5.616, 8.594, 6.165], [9.202, 3.663, 10.96], [0.703, 9.109, 6.088], [8.058, 5.039, 13.194], [2.252, 1.236, 10.088], [4.843, 10.418, 9.815], [10.112, 3.799, 6.239], [4.092, 2.831, 9.796], [3.487, 6.543, 9.224], [1.507, 2.741, 7.844], [5.026, 6.526, 9.784], [9.042, 7.025, 12.204], [7.708, 6.601, 13.052], [2.599, 7.692, 9.887], [7.633, 7.713, 14.273], [8.735, 6.349, 16.75], [10.38, 1.234, 20.746], [8.633, 10.618, 20.459], [10.432, 1.516, 18.561], [6.881, 10.296, 22.27], [8.631, 7.895, 20.267], [8.628, 2.645, 20.259], [1.196, 3.085, 14.995], [7.778, 3.736, 16.096], [10.2, 4.001, 17.878], [5.13, 9.149, 21.848], [1.686, 9.618, 16.59], [8.596, 1.213, 16.751], [1.629, 9.151, 21.851], [1.629, 5.372, 20.461], [5.168, 1.534, 16.709], [5.129, 10.619, 20.456], [8.629, 3.896, 21.845], [6.842, 1.462, 18.59], [8.63, 5.37, 20.459], [3.335, 4.075, 18.622], [8.731, 7.887, 18.136], [3.381, 2.604, 22.215], [3.384, 7.855, 22.224], [4.984, 4.297, 16.765], [6.88, 6.484, 20.75], [1.606, 6.715, 16.701], [10.469, 10.744, 16.749], [3.329, 1.516, 18.541], [5.128, 5.371, 20.46], [6.876, 7.856, 22.218], [6.879, 2.604, 22.213], [3.383, 6.806, 18.652], [0.348, 3.093, 13.126], [5.126, 7.896, 20.264], [3.418, 9.282, 18.339], [5.128, 2.645, 20.259], [10.376, 2.602, 22.218], [1.629, 10.62, 20.458], [3.379, 1.234, 20.744], [1.626, 7.898, 20.269], [7.114, 9.201, 17.91], [8.52, 2.752, 18.08], [8.631, 9.148, 21.85], [3.387, 5.48, 17.164], [3.378, 10.297, 22.271], [1.626, 2.647, 20.261], [5.128, 3.896, 21.845], [10.381, 10.295, 22.274], [10.377, 7.853, 22.227], [1.612, 8.199, 18.121], [10.379, 6.486, 20.753], [1.623, 2.906, 18.227], [1.628, 3.898, 21.847], [6.882, 1.233, 20.743], [3.378, 6.486, 20.752], [6.748, 10.78, 16.697], [10.442, 6.732, 18.626], [1.842, 4.247, 16.629], [5.077, 9.502, 16.457], [6.746, 5.428, 16.895], [5.158, 8.215, 18.115], [5.113, 2.882, 18.203], [6.879, 5.044, 22.273], [6.855, 6.766, 18.575], [10.261, 9.245, 18.207], [6.265, 5.493, 14.802], [5.04, 6.826, 16.663], [10.379, 5.043, 22.275], [3.417, 10.752, 16.774], [3.378, 5.044, 22.275], [8.192, 2.426, 13.583], [9.928, 4.751, 13.188], [10.578, 1.193, 14.842], [3.5, 0.757, 14.749], [9.348, 9.178, 15.747], [1.648, 1.712, 16.602], [9.763, 1.696, 13.284], [7.27, 10.277, 14.674], [6.919, 4.028, 18.421], [10.536, 5.525, 16.76], [10.457, 4.787, 15.113], [6.815, 1.168, 13.483], [7.081, 3.856, 14.407], [4.518, 4.293, 12.031], [4.533, 5.916, 12.893], [4.041, 2.06, 13.693], [5.67, 7.563, 15.006], [9.683, 1.044, 11.565]]}, "run_times": ["melt and quench of 2 cells with the learned potential PET-MAD, 64 runs (162 atoms): 2,114 to 5,623 s each on 4 vCPUs (AMD EPYC, Intel Xeon).", "r²SCAN relaxation, 128 runs (162 atoms): 72 to 1,006 s each on 16 vCPUs (AMD EPYC, Intel Xeon).", "HSE06 single point, 4 runs (162 atoms): 407 to 1,090 s each on 16 vCPUs (AMD EPYC, Intel Xeon)."]}